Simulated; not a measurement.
{"formula": "LaNiRhGaSb", "space_group": "P4/nmm", "property": "orbital make-up of the electronic states", "method": {"name": "r²SCAN, with Löwdin's projections of the states", "program": "our DFT code", "known_error": "In our tests on 61 crystals, our DFT code and VASP agreed within 0.05 eV on a centre and 1 point on a share nine times in ten, but another choice of orbitals often changes a share by 10 to 60% of itself, and typically moves a centre by 0.1 eV, or by 0.3 for an early metal's d and 0.7 for a metal's p."}, "notes": ["Our DFT code projects the states on free atoms' orbitals, made orthogonal by Löwdin's method, and our own script averages over energy, so counts and shares are approximate.", "A shell's centre is the mean energy of the middle 80% of its filled states, over all its element's atoms, and its marks are the means around their 10% and 90% points. Its count includes its share of the bonds, so a formally empty shell has one too.", "Energies are from the Fermi level, and states are counted down to −12 eV, or −17 for La 5d, Ga 4s, Ga 4p, Sb 5s and Sb 5p. A shell may have gaps between its marks, so its centre is a mean and needn't be a level. Weight in a distant band can pull a mark far out, and the centre too.", "Densities of states are of both spins, and are converged to about 5%, except beside narrow peaks and in dips. Those at the Fermi level are averaged over about 0.1 eV, so beside a steep edge they take in its tail.", "The rest of the states lies in shells that aren't named, such as most elements' outer s, or in no orbital, as between the atoms. Most metals' empty p shells aren't projected on, so their neighbours' counts and shares take in part of that weight.", "The d shell of La is wide enough to take in part of the neighbours' states, so its weight in the filled states and at the Fermi level can be too high.", "The f shell of La is empty in the free atom, so its count is mixed in from other states, and its weight in the filled states and at the Fermi level depends much on the projection.", "These states are calculated without spin–orbit coupling, which would split Sb 5p."], "structure": {"origin_choice": 2, "cell": {"a": 4.469, "c": 9.86}, "sites": [["La", "2c", 0.25, 0.25, 0.2377], ["Ni", "2a", 0.75, 0.25, 0], ["Rh", "2c", 0.25, 0.25, 0.6043], ["Ga", "2b", 0.75, 0.25, 0.5], ["Sb", "2c", 0.25, 0.25, 0.8699]], "relaxed_in": "r²SCAN", "starting_structure": "a calculated one from the Open Quantum Materials Database"}, "values": {"filled_shells": {"La 5d": {"electrons_per_atom": 2.2, "centre_eV": -2.51, "lower_mark_eV": null, "upper_mark_eV": -0.3}, "La 4f": {"electrons_per_atom": 0.2, "centre_eV": -1.76, "lower_mark_eV": -4.6, "upper_mark_eV": -0.2}, "Ni 3d": {"electrons_per_atom": 9.0, "centre_eV": -1.55, "lower_mark_eV": -3.0, "upper_mark_eV": -0.5}, "Rh 4d": {"electrons_per_atom": 8.5, "centre_eV": -2.49, "lower_mark_eV": -4.3, "upper_mark_eV": -1.2}, "Ga 4s": {"electrons_per_atom": 1.2, "centre_eV": -6.8, "lower_mark_eV": -8.4, "upper_mark_eV": -3.1}, "Ga 4p": {"electrons_per_atom": 1.9, "centre_eV": -3.08, "lower_mark_eV": -6.3, "upper_mark_eV": -0.4}, "Sb 5s": {"electrons_per_atom": 1.5, "centre_eV": -10.01, "lower_mark_eV": -10.7, "upper_mark_eV": -7.3}, "Sb 5p": {"electrons_per_atom": 3.5, "centre_eV": -3.53, "lower_mark_eV": -5.1, "upper_mark_eV": -1.0}}, "states_at_the_fermi_level_per_eV_per_atom": 0.54, "mean_states_per_eV_per_atom_in_ranges_from_the_fermi_level": {"−1.5 to 0 eV": 0.99, "−0.3 to 0 eV": 0.83, "0 to 0.3 eV": 0.49, "0 to 1.5 eV": 0.44}, "shares_at_the_fermi_level_percent": {"Ni 3d": 25, "La 5d": 22, "Rh 4d": 16, "Ga 4p": 13, "Sb 5p": 12, "La 4f": 3, "Ga 4s": 1, "Sb 5s": 1, "the rest": 6}, "states_at_the_fermi_level_per_eV_per_atom_of_its_element": {"La 5d": 0.59, "La 4f": 0.081, "Ni 3d": 0.68, "Rh 4d": 0.43, "Ga 4s": 0.036, "Ga 4p": 0.36, "Sb 5s": 0.036, "Sb 5p": 0.32}}, "ground_state": {"method": "r²SCAN", "program": "our DFT code", "energy_above_hull_meV_per_atom": 86, "magnetic_order": "none"}, "notes_on_the_results": {"notes": ["Part of La 5d lies far down, among the s bands, which pull its lower mark down to −7.4 eV, so that isn't given as a value.", "Within 1.5 eV of the Fermi level the density of states, per eV and atom and averaged over about 0.1 eV, is highest (2.40) at the lower end of that range. Within 1.5 eV of the Fermi level it is lowest (0.34) at +1.35 eV."]}, "run_times": {"this_property": ["Our DFT code, r²SCAN single point with density of states (10 atoms, 256 k-points, 1,575-point k-mesh for the density of states): 25 s on 16 vCPUs (AMD EPYC)."]}}